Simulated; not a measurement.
{"formula": "Na2MnP2O7", "space_group": "P-1", "property": "dielectric response", "method": {"name": "r²SCAN+U (U = 1.7 eV on Mn) finite displacements for the vibrations and the Born charges, by forces and Berry phases, and HSE06 perturbation theory for the electronic permittivity, at 0 K, in its magnetic order", "program": "dft", "known_error": "In our tests of this method on magnetic insulators in which HSE06 gave a value, most of them with a U, the electronic permittivity was typically 5% from the measured one (12 crystals, whose mean errors reached 10%), and the static one typically 7% (15, many measured at room temperature, whose mean errors reached 21%)."}, "notes": ["Perturbation theory here doesn't take r²SCAN with spin, so the electronic permittivity is HSE06's, on the same structure.", "The indices and the reflectance, at normal incidence, hold well below the gap and above the vibrations, and the polarisability is by Clausius and Mossotti's relation. A single permittivity is a mean over directions, and the single index and the reflectance follow from the mean electronic permittivity. The principal indices are listed lowest first, and the birefringence is their spread.", "Tensors have x along a and y in the plane of a and b, and a Born tensor is that of the atom at its site's listed position, with a row for each direction of the field. An element's sites are numbered in the structure's order.", "The listed frequencies are harmonic, at Γ and transverse, with each degenerate set given once. Stability away from Γ wasn't calculated.", "The remaining notes are on the crystal's structure and ground state.", "In our tests on oxides of divalent Mn or Ni, the gap in r²SCAN with a U was mostly too narrow, by up to 1.8 eV.", "r²SCAN+U can choose the wrong magnetic order, or give one to a crystal that really has none."], "structure": {"cell": {"a": 5.319, "b": 6.569, "c": 9.407, "alpha": 109.88, "beta": 95.32, "gamma": 106.5}, "sites": [["Na", "2i", 0.1275, 0.2827, 0.0367], ["Na", "2i", 0.349, 0.645, 0.7316], ["Mn", "2i", 0.0865, 0.0975, 0.3611], ["P", "2i", 0.2552, 0.6627, 0.3899], ["P", "2i", 0.4288, 0.8267, 0.1318], ["O", "2i", 0.0616, 0.7998, 0.4187], ["O", "2i", 0.1005, 0.406, 0.3303], ["O", "2i", 0.2644, 0.9878, 0.164], ["O", "2i", 0.2718, 0.0458, 0.8261], ["O", "2i", 0.3254, 0.6412, 0.9713], ["O", "2i", 0.3773, 0.6822, 0.2434], ["O", "2i", 0.4852, 0.744, 0.524]], "relaxed_in": "r²SCAN+U (U = 1.7 eV on Mn)", "starting_structure": "a calculated one from the Materials Project"}, "values": {"static_permittivity": 8.95, "electronic_permittivity": 2.52, "ionic_permittivity": 6.43, "refractive_index": 1.59, "principal_refractive_indices": [1.582, 1.59, 1.594], "birefringence": 0.012, "reflectance_below_the_gap": 0.052, "electronic_polarisability_Å3_per_formula_unit": 11.6, "static_permittivity_tensor": [[8.19, 0.09, -0.39], [0.09, 10.6, -1.08], [-0.39, -1.08, 8.09]], "electronic_permittivity_tensor": [[2.54, -0.01, -0.01], [-0.01, 2.53, 0], [-0.01, 0, 2.5]], "born_charges_e": [{"site": "Na1", "mean": 1.13, "tensor": [[1.15, 0, -0.01], [0.01, 1.09, 0], [0.01, 0.05, 1.16]]}, {"site": "Na2", "mean": 1.11, "tensor": [[1.06, 0, 0], [0.01, 1.14, 0.05], [-0.03, -0.05, 1.13]]}, {"site": "Mn", "mean": 2.45, "tensor": [[2.62, -0.07, -0.01], [-0.13, 2.45, 0.05], [0.1, 0.02, 2.28]]}, {"site": "P1", "mean": 3.5, "tensor": [[3.38, -0.18, 0.08], [0.16, 3.71, -0.08], [-0.24, -0.08, 3.41]]}, {"site": "P2", "mean": 3.39, "tensor": [[3.34, 0.22, -0.14], [0.02, 3.32, -0.16], [-0.04, -0.08, 3.52]]}, {"site": "O1", "mean": -1.71, "tensor": [[-2.03, 0.59, 0.35], [0.51, -1.78, 0.01], [0.37, -0.05, -1.31]]}, {"site": "O2", "mean": -1.7, "tensor": [[-1.21, -0.08, -0.08], [-0.13, -2.65, -0.36], [-0.04, -0.17, -1.24]]}, {"site": "O3", "mean": -1.61, "tensor": [[-1.94, 0.39, 0.38], [0.5, -1.45, -0.16], [0.3, -0.08, -1.45]]}, {"site": "O4", "mean": -1.62, "tensor": [[-2.18, -0.41, -0.51], [-0.45, -1.27, -0.2], [-0.32, -0.13, -1.42]]}, {"site": "O5", "mean": -1.53, "tensor": [[-1.22, -0.04, 0.01], [-0.04, -1.28, -0.23], [-0.03, -0.42, -2.09]]}, {"site": "O6", "mean": -1.84, "tensor": [[-1.18, -0.35, 0.56], [-0.38, -2.08, 1.14], [0.56, 1.06, -2.26]]}, {"site": "O7", "mean": -1.57, "tensor": [[-1.78, -0.07, -0.63], [-0.08, -1.2, -0.06], [-0.64, -0.07, -1.72]]}], "infrared_active_frequencies_cm-1": [65, 71, 102, 114, 134, 139, 162, 173, 194, 201, 212, 228, 238, 245, 282, 331, 356, 366, 419, 460, 500, 527, 538, 552, 570, 692, 923, 1008, 1027, 1080, 1095, 1145, 1199], "permittivity_that_each_adds": [1.26, 0.4, 0.3, 0.7, 0.14, 0.37, 0.1, 0.16, 0.31, 0.83, 0.09, 0.16, 0.11, 0.25, 0.22, 0.06, 0.01, 0.0, 0.0, 0.01, 0.1, 0.24, 0.01, 0.05, 0.03, 0.01, 0.14, 0.05, 0.04, 0.04, 0.09, 0.14, 0.01], "other_optical_frequencies_cm-1": [56, 75, 88, 109, 111, 120, 136, 141, 157, 171, 181, 186, 196, 201, 226, 240, 259, 286, 332, 344, 352, 414, 455, 513, 538, 558, 571, 582, 702, 940, 1022, 1036, 1087, 1089, 1151, 1170], "highest_polar_longitudinal_frequency_cm-1": 1245}, "ground_state": {"method": "r²SCAN+U", "program": "dft", "energy_above_hull_meV_per_atom": 3, "magnetic_order": "antiferromagnetic"}, "notes_on_the_results": {"notes": ["Of the 6.43 that the ions add to the mean permittivity, 1.26 comes from the vibration at 65 cm⁻¹ (kinetic energy 80% Na and 17% O), 0.83 from that at 201 cm⁻¹ (37% O, 33% Na and 23% Mn) and 0.70 from that at 114 cm⁻¹ (54% Na and 30% O). The polar vibrations' mean frequency, weighted by what each adds and taken over inverse squares, is 109 cm⁻¹.", "The lowest optical vibration's kinetic energy is 69% O and 22% Na, and the highest one's 57% O and 42% P.", "The structure's symmetry forbids piezoelectricity.", "For comparison, the crystal was relaxed again and calculated wholly in PBEsol, with a U of 3.9 eV on Mn. Its volume there is 1.3% larger. Its gap on the k-mesh is then 3.94 eV. That gives a mean electronic permittivity of 2.72 and a static one of 9.85, with the lowest vibration at 52 cm⁻¹. That relaxation, and any run in PBEsol with phonons or Berry phases, count in this record's times, but not in its values."]}, "run_times": {"this_property": ["r²SCAN+U finite-difference Γ-point phonons with their ground state (48 atoms, 24 k-points, spin-polarised): 54 min on 16 vCPUs (AMD EPYC).", "r²SCAN+U single point with Berry-phase polarisation, 73 runs (48 atoms, 36 k-points, spin-polarised): 35 s to 2.5 min each on 16 vCPUs, summing to 74 min.", "HSE06 single point (48 atoms, 8 k-points, spin-polarised): 98 s on 16 vCPUs (AMD EPYC).", "HSE06 DFPT permittivity and Born charges with their ground state (48 atoms, 8 k-points, further k-points of its own for the field's response, spin-polarised): 17 min on 32 vCPUs (AMD EPYC).", "PBEsol+U single point, 2 runs (48 atoms, spin-polarised): 21 s (24 k-points) and 36 s (72 k-points) on 16 vCPUs (AMD EPYC).", "PBEsol+U relaxation (48 atoms, 24 k-points, spin-polarised, 9 steps): 56 s on 16 vCPUs (AMD EPYC).", "PBEsol+U single point with band energies, 2 runs (48 atoms, 72 k-points, spin-polarised): 96 s (bands at 29 k-points) and 98 s (bands at 77 k-points) on 16 vCPUs.", "PBEsol+U DFPT Γ-point phonons, permittivity and Born charges with their ground state (48 atoms, 24 k-points, further k-points of its own for the field's response, spin-polarised): 6.3 min on 16 vCPUs (Intel Xeon).", "Together these used 47 vCPU-hours."]}}